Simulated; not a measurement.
{"formula": "H2BOF3·H2O", "space_group": "P2_1/c", "property": "orbital make-up of the electronic states", "method": {"name": "r²SCAN+rVV10, with Löwdin's projections of the states", "program": "our DFT code", "known_error": "In our tests on 61 crystals, our DFT code and VASP agreed within 0.05 eV on a centre and 1 point on a share nine times in ten, but another choice of orbitals often changes a share by 10 to 60% of itself, and typically moves a centre by 0.1 eV, or by 0.3 for an early metal's d and 0.7 for a metal's p."}, "notes": ["Our DFT code projects the states on free atoms' orbitals, made orthogonal by Löwdin's method, and our own script averages over energy, so counts and shares are approximate.", "A shell's centre is the mean energy of the middle 80% of its filled states, over all its element's atoms, and its marks are the means around their 10% and 90% points. Its count includes its share of the bonds, so a formally empty shell has one too.", "What a shell has below the lowest energy that is counted, as in the 2s bands of N, O and F, is left out, so its count can be short.", "Energies are from the valence-band top, and states are counted down to −12 eV. A shell may have gaps between its marks, so its centre is a mean and needn't be a level. Weight in a distant band can pull a mark far out, and the centre too.", "The shares of the highest filled and the lowest empty state are means over any states that are degenerate with them. Those within 0.3 eV can differ, since a flatter band nearby can outweigh that state.", "The remaining notes are on the crystal's structure and ground state.", "In a crystal of molecules, the gap in r²SCAN+rVV10 was typically 35 to 45% narrower than by G₀W₀ in our tests."], "caution": "Some of these results are doubtful; see the notes after them.", "structure": {"cell": {"a": 5.37, "b": 7.137, "c": 8.521, "beta": 89.42}, "sites": [["H", "4e", 0.1081, 0.2115, 0.5141], ["H", "4e", 0.1151, 0.2588, 0.3212], ["H", "4e", 0.3316, 0.0626, 0.6635], ["H", "4e", 0.4005, 0.2256, 0.1622], ["B", "4e", 0.2454, 0.693, 0.5788], ["O", "4e", 0.0084, 0.2187, 0.4138], ["O", "4e", 0.26, 0.1884, 0.667], ["F", "4e", 0.2612, 0.5655, 0.7], ["F", "4e", 0.2798, 0.6114, 0.4322], ["F", "4e", 0.4219, 0.6636, 0.0991]], "relaxed_in": "r²SCAN+rVV10", "starting_structure": "a measured one from the Crystallography Open Database"}, "values": {"filled_shells": {"H 1s": {"electrons_per_atom": 0.4, "centre_eV": -6.0, "lower_mark_eV": -6.8, "upper_mark_eV": -3.1}, "B 2p": {"electrons_per_atom": 0.8, "centre_eV": -4.64, "lower_mark_eV": -6.5, "upper_mark_eV": -3.2}, "O 2p": {"electrons_per_atom": 4.9, "centre_eV": -3.19, "lower_mark_eV": -6.8, "upper_mark_eV": -0.2}, "F 2p": {"electrons_per_atom": 5.5, "centre_eV": -2.24, "lower_mark_eV": -5.1, "upper_mark_eV": -0.6}}, "shares_within_0.3_eV_of_the_valence_band_top_percent": {"O 2p": 78, "F 2p": 21, "the rest": 1}, "shares_within_0.3_eV_of_the_conduction_band_bottom_percent": {"H 1s": 52, "O 2p": 2, "B 2p": 1, "F 2p": 1, "the rest": 44}, "shares_of_the_highest_filled_state_percent": {"O 2p": 81, "F 2p": 18, "the rest": 1}, "shares_of_the_lowest_empty_state_percent": {"H 1s": 53, "O 2p": 2, "the rest": 45}}, "ground_state": {"method": "r²SCAN+rVV10", "program": "our DFT code", "energy_above_hull_meV_per_atom": 0, "magnetic_order": "none"}, "notes_on_the_results": {"notes": ["The rest of the states lies in shells that aren't named, such as most elements' outer s, or in no orbital, as between the atoms. At the conduction-band bottom it is so large that the named shells are a poor description.", "The remaining notes are on the crystal's structure and ground state.", "Its volume ends 8% smaller than in the measured structure from which it began. The calculation leaves out thermal and zero-point expansion."]}, "run_times": {"this_property": ["Our DFT code, r²SCAN+rVV10 single point with density of states (40 atoms, 60 k-points, 616-point k-mesh for the density of states): 47 s on 16 vCPUs (AMD EPYC)."]}}